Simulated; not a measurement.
{"formula": "Li2BeI4", "space_group": "I-42m", "property": "Bader charges", "method": {"name": "r²SCAN+rVV10, with Bader's analysis of the density", "program": "our DFT code", "known_error": "In our tests on over 100 crystals, our DFT code's and VASP's mean charges of an element differed by 0.01 e in the median, and by about 0.3 e at most, in perchlorates, where our DFT code's match a calculation with all the electrons."}, "notes": ["A Bader charge is not an oxidation state: in a salt it's usually smaller, and in an alloy it also counts how the atoms share the space.", "Our own script averages the atoms' charges, and gives any maximum of the density on a bond between two like atoms of a non-metal or metalloid to those atoms.", "The values leave out spin–orbit coupling.", "The remaining notes are on the crystal's structure and ground state.", "The gap of a halide in r²SCAN+rVV10 is typically 25 to 35% too narrow, by our tests.", "With spin–orbit coupling a gap in r²SCAN+rVV10 is usually too narrow, so it needn't be nearer the real one than the gap without."], "values": {"mean_charges_e": {"Li": 0.89, "Be": 1.62, "I": -0.85}, "mean_basin_volumes_Å3": {"Li": 4.1, "Be": 2.7, "I": 54.7}}, "structure": {"cell": {"a": 6.329, "c": 11.492}, "sites": [["Li", "4d", 0, 0.5, 0.25], ["Be", "2a", 0, 0, 0], ["I", "8i", 0.2282, 0.2282, 0.1141]], "relaxed_in": "r²SCAN+rVV10", "starting_structure": "a calculated one, made by putting other elements into a structure from the Materials Project or the Crystallography Open Database and relaxing it with the learned potential PET-OMat"}, "ground_state": {"method": "r²SCAN+rVV10", "program": "our DFT code", "energy_above_hull_meV_per_atom": 12, "magnetic_order": "none"}, "run_times": {"this_property": ["Our DFT code, r²SCAN+rVV10 single point with Bader charges (7 atoms, 200 k-points): 33 s on 4 vCPUs (Intel Xeon)."]}}